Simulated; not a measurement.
{"formula": "Mg2PSe", "space_group": "R3m", "property": "electric field gradients and quadrupole couplings", "method": {"name": "r²SCAN", "program": "dft", "known_error": "In our tests on 74 crystals, 83 quadrupole couplings of various elements lay typically 10% from the measured ones, and within 25% four times in five, though small ones can be far off."}, "notes": ["The gradients are for atoms at rest. Vzz is the tensor's principal value of largest size. A coupling is the size of eQVzz/h, for the isotope's tabulated quadrupole moment Q (Stone, IAEA, INDC(NDS)-0833, 2021). A site's number counts its element's sites in the structure's order."], "structure": {"cell": {"a": 3.98, "c": 34.365}, "sites": [["Mg", "3a", 0, 0, 0], ["Mg", "3a", 0, 0, 0.0933], ["Mg", "3a", 0, 0, 0.2423], ["Mg", "3a", 0, 0, 0.501], ["P", "3a", 0, 0, 0.8], ["P", "3a", 0, 0, 0.8686], ["Se", "3a", 0, 0, 0.3796], ["Se", "3a", 0, 0, 0.6218]], "relaxed_in": "r²SCAN", "starting_structure": "a calculated one from the Alexandria database"}, "values": {"sites": {"Mg1": {"Vzz_1e21_V_per_m2": 0.017, "asymmetry": 0.0, "Vzz_axis": "along c", "isotope": "25Mg", "quadrupole_coupling_size_MHz": 0.083, "highest_NQR_line_MHz": 0.025}, "Mg2": {"Vzz_1e21_V_per_m2": 0.026, "asymmetry": 0.0, "Vzz_axis": "along c", "isotope": "25Mg", "quadrupole_coupling_size_MHz": 0.124, "highest_NQR_line_MHz": 0.037}, "Mg3": {"Vzz_1e21_V_per_m2": 0.137, "asymmetry": 0.0, "Vzz_axis": "along c", "isotope": "25Mg", "quadrupole_coupling_size_MHz": 0.658, "highest_NQR_line_MHz": 0.197}, "Mg4": {"Vzz_1e21_V_per_m2": -0.179, "asymmetry": 0.0, "Vzz_axis": "along c", "isotope": "25Mg", "quadrupole_coupling_size_MHz": 0.861, "highest_NQR_line_MHz": 0.258}, "P1": {"Vzz_1e21_V_per_m2": 14.1, "asymmetry": 0.0}, "P2": {"Vzz_1e21_V_per_m2": 14.0, "asymmetry": 0.0}, "Se1": {"Vzz_1e21_V_per_m2": -2.03, "asymmetry": 0.0}, "Se2": {"Vzz_1e21_V_per_m2": -1.92, "asymmetry": 0.0}}}, "ground_state": {"method": "r²SCAN", "program": "dft", "energy_above_hull_meV_per_atom": 93, "magnetic_order": "none"}, "notes_on_the_results": {"notes": ["The remaining notes are on the crystal's structure and ground state.", "At its size, the gap in r²SCAN is typically 20 to 40% too narrow, by our tests, and can be under half the real one."]}, "run_times": {"this_property": ["r²SCAN single point with electric field gradients (8 atoms, 338 k-points): 15 s on 4 vCPUs (AMD EPYC)."]}}